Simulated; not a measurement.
{"formula": "LaOF", "space_group": "R-3m", "property": "point defect", "of": {"defect": "O vacancy"}, "method": {"name": "DD-RSH-CAM supercell at one k-point, with the atoms held where r²SCAN left them after a search in PBEsol, and corrected for its size", "program": "VASP 6.6.1, with our DFT code for the band gap and the permittivities, and pydefect 0.10.1 for the correction", "known_error": "Seven anion vacancies' levels were 0.2 eV from measured ones on average."}, "notes": ["Charges from +2 to 0 were calculated, in a supercell of 66 atoms whose images lie 10.7 Å apart. There, at one mean-value k-point, away from Γ, VASP relaxed six defect structures with PBEsol, and then, with r²SCAN, the best at each charge that the defect held. A relaxation stops, often at its first step in the second functional, once it is predicted to gain under 4 meV more in the first or 8 meV in the second, and that gain is counted. One that runs out of steps may have up to 50 meV left. The size correction (after Kumagai and Oba) uses a static permittivity of 12.7 to 14.7 by axis.", "In our tests on nine oxides of Zn, Cd or main-group metals, DD-RSH-CAM's gap was always wider than the measured one, by 0.7 eV on average. So this gap may be too wide, and levels may lie nearer one edge or both than is given.", "The remaining notes are on the crystal's structure and ground state.", "The gap in r²SCAN is typically 20 to 30% too narrow, by our tests."], "caution": "Some of these results are doubtful; see the notes after them.", "values": {"host_band_gap_eV": 7.54, "stable_charges": [2, 1, 0], "further_charges_may_be_stable": true, "transition_levels": [{"charges": "+2/+1", "above_valence_band_eV": 4.67, "below_conduction_band_eV": 2.87}, {"charges": "+1/0", "above_valence_band_eV": 5.68, "below_conduction_band_eV": 1.86}]}, "structure": {"cell": {"a": 4.049, "c": 20.224}, "sites": [["La", "6c", 0, 0, 0.2419], ["O", "6c", 0, 0, 0.1228], ["F", "6c", 0, 0, 0.3706]], "relaxed_in": "r²SCAN", "starting_structure": "a calculated one from the Materials Project"}, "ground_state": {"method": "r²SCAN", "program": "our DFT code", "energy_above_hull_meV_per_atom": 0, "magnetic_order": "none"}, "notes_on_the_results": {"notes": ["VASP then ran DD-RSH-CAM on three of the defect's structures and on the perfect cell, with the atoms held. Those are the states that were stable in r²SCAN or might become so, and the hybrid hasn't tested any other charge. The valence-band top is the perfect cell's highest level, moved by r²SCAN's step from its k-point to the true top, and the gap of 7.5 eV is DD-RSH-CAM's by our DFT code. DD-RSH-CAM's share of exact exchange falls from 100% at short range to 29% at long range, which is the inverse of the crystal's electronic permittivity, and is half way between at 0.3 Å.", "As the Fermi level rises through the gap, the defect's charge goes from +2 to +1, then 0. (+2/+1) lies 4.67 eV above the valence-band top and 2.87 eV below the conduction-band bottom. (+1/0) lies 5.68 eV above the valence-band top and 1.86 eV below the conduction-band bottom. No negative state was found to be stable in the gap.", "Counting from the valence-band top, the study from r²SCAN's energies, in HSE06's gap of 5.9 eV, has (+2/+1) at 3.50 eV; (+1/0) at 4.62 eV. That puts (+2/+1) 2.35 eV and (+1/0) 1.23 eV below HSE06's conduction-band bottom.", "At a charge of +2, its 4 nearest La (at first 2.42 Å away) move about 0.2 Å outwards, its 3 nearest F (at first 2.91 Å away) move about 0.3 Å inwards, and its 3 nearest O (at first 2.93 Å away) move about 0.2 Å inwards. At a charge of +1, with one unpaired electron and 83% of the atoms' spin on four La, its 4 nearest La (at first 2.42 Å away) move about 0.1 Å outwards, its 3 nearest F (at first 2.91 Å away) move about 0.1 Å inwards, and its 3 nearest O (at first 2.93 Å away) move about 0.1 Å inwards. At a charge of 0, its 4 nearest La (at first 2.42 Å away) move about 0.05 Å outwards, its 3 nearest F (at first 2.91 Å away) move by under 0.05 Å on average, and its 3 nearest O (at first 2.93 Å away) move about 0.05 Å inwards.", "Much of the conduction-band bottom lies on La, whose 4f levels r²SCAN misplaces, so the defect's levels are less sure than usual. No run was made at a negative charge, since the search stops where PBEsol shows no level of the defect's own for more electrons, so such a state isn't ruled out.", "The study in r²SCAN has these doubts, which the hybrid hasn't tested. With the Fermi level at the valence-band top, F on O's site and a distant vacancy of F together cost 0.8 eV less, so there this vacancy may turn into such a pair."]}, "run_times": {"this_property": ["Our DFT code, r²SCAN DFPT permittivity and Born charges with their ground state (6 atoms, 108 k-points, further k-points of its own for the field's response): 14 s on 4 vCPUs (AMD EPYC).", "Our DFT code, RPA@r²SCAN dielectric matrix at one q-point with its ground state (6 atoms, 4 k-points, 859 empty bands, 150 eV screening cutoff): 8 s on 4 vCPUs (AMD EPYC).", "Our DFT code, DD-RSH-CAM single point (6 atoms, 64 k-points): 13 s on 16 vCPUs (AMD EPYC).", "Our DFT code, DD-RSH-CAM's screened stand-in single point with band energies (6 atoms, 64 k-points, bands at 1 k-point): 21 s on 16 vCPUs (AMD EPYC).", "Our DFT code, r²SCAN single point (6 atoms, 108 k-points): 5 s on 4 vCPUs (AMD EPYC).", "Our DFT code, HSE06 single point with band energies (6 atoms, 64 k-points, bands at 1 k-point): 16 s on 16 vCPUs (AMD EPYC).", "Our DFT code, r²SCAN single point with band energies (6 atoms, 196 k-points, bands at 4 k-points): 5 s on 4 vCPUs (AMD EPYC).", "Our DFT code, r²SCAN DFPT Γ-point phonons, permittivity and Born charges with their ground state (6 atoms, 108 k-points, further k-points of its own for the field's response): 23 s on 4 vCPUs (AMD EPYC).", "pydefect, finite-size charge corrections, 8 runs: 2 s each on 4 vCPUs, summing to 16 s.", "Its runs, timed or not, include those on the perfect crystal, and the semilocal search for the defect's structures."]}}